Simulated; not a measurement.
{"formula": "Fe6Zn2Al", "space_group": "C2/m", "property": "plasma frequency and Fermi velocity", "method": {"name": "r²SCAN", "program": "The DFT code and BoltzTraP2 26.3.1", "known_error": "In our tests on 28 metals, its plasma frequencies missed the measured ones by 13% in the median and were mostly too high, most of all in the magnets Fe and FeSn, at 1.7 and 2.6 times the measured."}, "notes": ["BoltzTraP2 interpolated the bands from 4138 irreducible k-points. The sums over the Fermi surface are at 300 K, without spin–orbit coupling. The plasma frequency is Drude's, unscreened. All electrons are taken to have one mean free path λ, which isn't calculated. Correlations that make electrons heavier are left out.", "These are the figures of the magnetic order that is given, and can change much with that order.", "The remaining notes are on the crystal's structure and ground state.", "r²SCAN puts the magnetic metals Cr, Fe and Co too low in energy beside many of their compounds, so one that has been made can seem unstable, most of all where that element is among its competing phases.", "r²SCAN can give a metal moments that are too large, or that the real one lacks, and can choose the wrong order."], "structure": {"cell": {"a": 4.473, "b": 13.023, "c": 4.306, "beta": 117.37}, "sites": [["Fe", "4i", 0.3525, 0, 0.1752], ["Fe", "8j", 0.1586, 0.3325, 0.3336], ["Zn", "4g", 0, 0.1627, 0], ["Al", "2c", 0, 0, 0.5]], "relaxed_in": "r²SCAN", "starting_structure": "a calculated one from the Alexandria database"}, "values": {"plasma_frequency_eV": 5.31, "rms_fermi_velocity_1e5_m_per_s": 5.04, "resistivity_times_mean_free_path_1e-16_ohm_m2": 11.6, "lowest_plasma_frequency_eV": 4.65, "highest_plasma_frequency_eV": 5.79, "resistivity_times_mean_free_path_along_best_axis_1e-16_ohm_m2": 10.7, "resistivity_times_mean_free_path_along_worst_axis_1e-16_ohm_m2": 13.6, "spin_polarisation_of_current_percent": 74}, "ground_state": {"method": "r²SCAN", "program": "dft", "energy_above_hull_meV_per_atom": 99, "magnetic_order": "ferromagnetic"}, "notes_on_the_results": {"notes": ["The plasma frequency is 5.79 eV at 9° from the normal to the bc plane, 5.41 at 9° from c and 4.65 along b, with a root mean square of 5.31.", "The resistivity times λ is 10.7 × 10⁻¹⁶ Ω m² at 18° from the normal to the bc plane, 10.8 at 18° from c and 13.6 along b, with a harmonic mean of 11.6.", "The mean plasma frequency is 4.95 eV for the majority spin and 1.92 eV for the minority spin, which add in squares. In these sums the two spins have 0.17 and 0.36 states per eV and atom, with root-mean-square velocities of 8.36 and 2.21 × 10⁵ m/s. With one relaxation time, the current's spin polarisation is 74%, in favour of the majority spin."]}, "run_times": {"this_property": ["r²SCAN single point with band energies, 17 runs (9 atoms, 864 k-points, spin-polarised): from 19 s (bands at 517 k-points) to 67 s (bands at 471 k-points) on 16 vCPUs, summing to 12 min.", "BoltzTraP2, band interpolation and Boltzmann transport, 3 runs (9 atoms): from 34 s (13 bands, 194 irreducible k-points) to 43 s (13 bands, 1,412 irreducible k-points) on 4 vCPUs (Intel Xeon), summing to 2.0 min.", "BoltzTraP2, band interpolation and Boltzmann transport (9 atoms, 13 bands, 4,138 irreducible k-points): 63 s on 32 vCPUs (Intel Xeon).", "Together these used 3.9 vCPU-hours."]}}